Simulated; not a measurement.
{"conductor": "TiSi2 (C54)", "space_group": "Fddd", "boundary": "(211) twin boundary", "disorientation_deg": 44, "series": ["The resistance of grain boundaries in TiSi2 (C54): twins by 180° about the boundary's normal", "The resistance of the (211) twin boundary in C54 conductors"], "method": "Landauer transmission at zero bias between two semi-infinite perfect crystals, from plane-wave PAW DFT in our DFT code, in r²SCAN, PBEsol and LAK (the meta-GGA of Lebeda, Aschebrock and Kümmel), all on one structure. The junction's potential comes from a slab of 265 atoms, with about 15 Å or more of each crystal, k-points that span 57 Å or more, Fermi–Dirac occupations at 300 K and no search for lower electronic states. Each crystal's potential comes from a bulk run of its own. The plane waves fade out smoothly around 360 eV in r²SCAN, 330 eV in PBEsol and 570 eV in LAK. The conductance per area, G, is averaged over the electrons' energies at 300 K, with the atoms at rest, and is summed over 372 inequivalent k-points in r²SCAN, which the program refined. With G₁ and G₂ the perfect crystals' ballistic conductances, the specific resistance is 1/G − (1/G₁ + 1/G₂)/2, a formula that takes the arriving electrons' directions to be randomised. 1 fΩ m² is 10⁻¹⁵ Ω m². In r²SCAN, PBEsol and LAK we left out the program's second self-consistent run, at 300 K and on refined k-points.", "structure_found_by": "The clean boundary is flat, ordered and at 0 K. 4,164 trials on interatomic potentials, ranked by the learned potential PET-MAD, proposed its forms, at the crystal's own composition. r²SCAN relaxed the best in a periodic bicrystal, whose boundaries are about 13 Å apart, and this is the lowest that ended soundly, or the simplest that ties with it. It was then set between two perfect crystals at r²SCAN's lattice, which were held at the offset of that bicrystal's grains, and r²SCAN relaxed the 19 Å between them again, in a slab with about 7 Å or more of each.", "tests": "On 15 ordered grain boundaries in 11 conductors, 25 Å of each crystal in the slab changed the resistance by at most 0.5%. Relaxing a region about 10 Å thicker around each of those boundaries changed its resistance by at most 2%. As a second code, SIESTA with TBtrans repeated 200 of our smaller ordered boundaries in PBEsol, on the same structures and by the same formula. Of those, 95 had a guest, and 183 were drawn at random. It gave no result on 2 more. Our DFT code's whole resistance differed from SIESTA's by a median 1.3%, and by at most 20%.", "lab_check": "We found no usable measurement of the resistance of a boundary or fault in such a compound. On elemental metals' clean boundaries this method missed its lab check, as in earlier studies, since real polycrystals resisted up to several times as much.", "results": {"r²SCAN": {"specific_resistance_fOhm_m2": 2.38, "conductance_per_fOhm_m2": 0.256, "perfect_crystal's_ballistic_conductance_per_fOhm_m2": 0.656, "percent_of_channels_reflected": 61.0, "program's_estimate_of_the_k_sum's_error_in_the_conductance_percent": 0.8}, "PBEsol": {"specific_resistance_fOhm_m2": 2.41, "conductance_per_fOhm_m2": 0.2543, "perfect_crystal's_ballistic_conductance_per_fOhm_m2": 0.655, "percent_of_channels_reflected": 61.2, "program's_estimate_of_the_k_sum's_error_in_the_conductance_percent": 0.8}, "LAK": {"specific_resistance_fOhm_m2": 2.35, "conductance_per_fOhm_m2": 0.2587, "perfect_crystal's_ballistic_conductance_per_fOhm_m2": 0.659, "percent_of_channels_reflected": 60.7, "program's_estimate_of_the_k_sum's_error_in_the_conductance_percent": 0.8}}, "range_across_methods_as_percent_of_their_mean": 2.4, "resistivity_that_one_such_boundary_across_a_line_every_10_nm_would_add_uOhm_cm": {"r²SCAN": 23.8, "PBEsol": 24.1, "LAK": 23.5}, "copper_calculated_likewise": {"boundary": "Σ5 (210)[001] symmetric tilt boundary", "specific_resistance_fOhm_m2": {"r²SCAN": 0.142, "PBEsol": 0.14, "LAK": 0.146}, "this_boundary's_over_that": {"r²SCAN": 17, "PBEsol": 17, "LAK": 16}}, "the_boundary": {"about": "In r²SCAN, for the clean boundary in the periodic bicrystal. A bond joins unlike atoms within 3.47 Å. An atom is disturbed if its neighbours lie, as a root mean square, over a tenth of the shortest bond from their places in either grain.", "lattice_constants_A": [4.779, 8.228, 8.521], "energy_J_m2": 1.61, "excess_volume_A3_per_A2": 0.12, "repeat's_area_A2": 75.6, "the_boundary's_plane_is": "no mirror or glide plane", "disturbed_atoms_per_nm2": 43.6, "net_bonds_missing_per_nm2": 2.6, "shortest_distances_A": {"bicrystal": {"Si–Si": 2.34, "Si–Ti": 2.47, "Ti–Ti": 2.85}, "bulk": {"Si–Si": 2.52, "Si–Ti": 2.55, "Ti–Ti": 3.19}}}, "its_electrons": {"method": "r²SCAN", "percent_reflected_at_0.15_eV_below_the_Fermi_level_at_it_and_0.15_eV_above": [61, 61, 60], "least_and_most_Bader_charge_e": {"between_the_crystals": {"Si": [-0.79, -0.34], "Ti": [1.16, 1.27]}, "in_the_lower_crystal": {"Si": -0.63, "Ti": 1.25}}}, "structure": {"repeat_in_the_plane_A": [[5.9227, 0.0, 0.0], [-0.415, 12.7664, 0.0]], "lower_crystal": {"fills_the_heights_below_A": 3.47, "vectors_A": [[-5.9227, 0.0, 0.0], [0.415, -12.7664, 0.0], [3.0651, -3.6388, 1.1079]], "atoms_A": [["Ti", 4.015, 11.463, 11.045], ["Ti", 4.119, 9.166, 8.829], ["Si", 3.294, 5.977, 6.254], ["Si", 5.151, 7.76, 6.974], ["Si", 2.19, 7.313, 8.081], ["Si", 6.048, 11.018, 9.577]]}, "atoms_between_A": [["Si", 2.197, 9.102, 3.647], ["Si", 2.295, 5.924, 3.655], ["Si", 3.381, 3.692, 4.019], ["Si", 3.503, 0.481, 4.021], ["Ti", 4.228, 7.772, 4.413], ["Ti", 4.122, 10.954, 4.4], ["Si", 5.26, 5.466, 4.745], ["Si", 5.342, 2.281, 4.735], ["Si", 0.534, 0.054, 5.135], ["Si", 0.238, 9.617, 5.138], ["Ti", 1.366, 4.141, 5.514], ["Ti", 1.256, 7.316, 5.522], ["Si", 2.413, 1.826, 5.819], ["Si", 2.08, 11.411, 5.852], ["Si", 3.172, 9.187, 6.248], ["Si", 3.306, 5.981, 6.241], ["Ti", 4.297, 3.68, 6.606], ["Ti", 4.425, 0.492, 6.618], ["Si", 5.067, 10.956, 6.949], ["Si", 5.135, 7.793, 6.969], ["Si", 0.46, 2.31, 7.263], ["Si", 0.309, 5.571, 7.359], ["Ti", 1.464, 0.031, 7.709], ["Ti", 1.169, 9.644, 7.758], ["Si", 2.221, 7.314, 8.04], ["Si", 2.237, 4.151, 8.085], ["Si", 3.111, 11.47, 8.418], ["Si", 3.341, 1.919, 8.436], ["Ti", 4.119, 9.179, 8.855], ["Ti", 4.212, 5.983, 8.912], ["Si", 5.251, 3.6, 8.949], ["Si", 5.317, 0.515, 9.148], ["Si", 0.288, 7.851, 9.516], ["Si", 0.11, 11.123, 9.595], ["Ti", 1.295, 2.347, 9.924], ["Ti", 1.226, 5.538, 10.015], ["Si", 2.433, 0.049, 10.17], ["Si", 2.126, 9.726, 10.362], ["Si", 3.006, 7.467, 10.589], ["Si", 3.095, 4.035, 10.752], ["Ti", 4.343, 1.883, 11.063], ["Si", 5.216, 9.343, 11.17], ["Ti", 4.006, 11.608, 11.242], ["Si", 5.459, 4.128, 11.258], ["Si", 5.06, 6.509, 11.366], ["Si", 0.47, 0.576, 11.671], ["Ti", 1.092, 11.047, 12.18], ["Ti", 1.121, 7.909, 12.239], ["Si", 2.472, 5.658, 12.441], ["Si", 2.643, 0.835, 12.576], ["Ti", 1.312, 3.16, 12.744], ["Si", 0.277, 5.535, 13.4], ["Si", 5.139, 1.545, 13.578], ["Si", 5.254, 9.265, 13.634], ["Ti", 4.216, 3.886, 13.68], ["Si", 5.13, 11.77, 13.732], ["Si", 2.804, 9.283, 13.742], ["Ti", 4.149, 6.944, 13.852], ["Si", 2.804, 11.857, 14.036], ["Si", 2.369, 2.034, 14.714], ["Si", 2.27, 5.038, 14.839], ["Ti", 1.166, 7.363, 15.024], ["Ti", 0.967, 10.468, 15.098], ["Si", 0.29, 3.247, 15.316], ["Si", 0.487, -0.003, 15.701], ["Si", 5.13, 5.498, 15.782], ["Si", 5.076, 8.564, 15.972], ["Ti", 4.039, 10.927, 16.092], ["Ti", 4.33, 1.351, 16.119], ["Si", 3.175, 6.908, 16.516], ["Si", 3.364, 3.671, 16.567], ["Si", 2.09, 9.111, 16.916], ["Si", 2.078, 12.273, 16.937], ["Ti", 1.403, 1.846, 17.207], ["Ti", 1.275, 4.989, 17.248], ["Si", 0.125, 10.526, 17.655], ["Si", 0.284, 7.28, 17.679], ["Si", 4.932, 12.745, 18.054], ["Si", 5.304, 3.145, 18.029], ["Ti", 4.253, 5.46, 18.339], ["Ti", 4.131, 8.636, 18.376], ["Si", 3.114, 10.927, 18.758], ["Si", 3.401, 1.392, 18.736], ["Si", 2.313, 3.624, 19.125], ["Si", 2.233, 6.782, 19.139], ["Ti", 1.076, 12.282, 19.471], ["Ti", 1.184, 9.092, 19.476], ["Si", 0.469, 1.809, 19.852], ["Si", 0.349, 5.017, 19.838], ["Si", 5.171, 7.24, 20.24], ["Si", 5.079, 10.428, 20.249], ["Ti", 4.353, 3.148, 20.574], ["Ti", 4.035, 12.733, 20.582], ["Si", 3.323, 5.448, 20.946], ["Si", 3.209, 8.657, 20.955], ["Si", 2.102, 10.884, 21.343], ["Si", 2.425, 1.299, 21.34], ["Ti", 1.291, 6.789, 21.69], ["Ti", 1.391, 3.601, 21.685], ["Si", 0.257, 9.088, 22.059], ["Si", 0.142, 12.288, 22.056]], "upper_crystal": {"fills_the_heights_above_A": 22.245, "vectors_A": [[5.9227, 0.0, 0.0], [-0.415, 12.7664, 0.0], [-3.0651, 3.6388, 1.1079]], "atoms_A": [["Ti", 1.493, 1.304, 23.907], ["Ti", 1.389, 3.601, 21.691], ["Si", 2.214, 6.79, 19.116], ["Si", 0.356, 5.006, 19.836], ["Si", 3.318, 5.453, 20.944], ["Si", -0.54, 1.748, 22.439]]}}, "run_times": ["r²SCAN relaxation between two leads, in our DFT code (177 atoms): 238 s on 32 vCPUs (AMD EPYC).", "r²SCAN transmission in our DFT code (265 atoms): 3,817 s on 32 vCPUs (Intel Xeon).", "PBEsol transmission in our DFT code (265 atoms): 3,844 s on 32 vCPUs (Intel Xeon).", "LAK transmission in our DFT code, in which at least one calculation stopped for want of memory (265 atoms): 845 s on 32 vCPUs (Intel Xeon).", "LAK transmission in our DFT code (265 atoms): 450 s on one H100."]}